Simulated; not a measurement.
{"material": "amorphous Si₆₈Ge₁₇Al₁₅ oxide", "family": "silicate glasses and oxynitrides", "design": {"base": "Si", "second": "Ge", "second_percent": 17, "third": "Al", "third_percent": 15, "fourth": null, "fourth_percent": 0, "nitrogen": 0}, "nominal_atomic_percent": {"Al": 5.13, "Ge": 5.81, "O": 65.81, "Si": 23.25}, "method": "One cell of this glass, which learned potentials quenched from the melt and DFT then relaxed. One cell's values scatter about the glass's. Springs kept the hot anions from pairing. So fast a quench leaves more disorder than a real glass has, and the composition may really crystallise or unmix. VASP then calculated the cells in r²SCAN+rVV10 at one k-point, without spin. A cell counts as relaxed if no force is over 0.15 eV/Å. A learned potential proposes how the ions follow a strain or a field, and directions in which it slides are pinned. That can leave one cell's modulus a fifth too high. The moduli are Voigt's averages, an upper bound. Neighbours are counted within 1.32 times the cation's usual distance to its three nearest anions, and their means are over the cations. The mean bond length averages each kind of bond's median. The formation energy is from the elements' crystals and molecules, whose runs had their own cutoff and k-meshes, with no correction. The electrons' responses are plain r²SCAN's. The spectrum is of independent electrons on a finer mesh, with the empty bands raised by HSE06's shift. Tauc's line is fitted where α is 30,000 to 100,000 per cm, and no gap is given where it ends well below the cells' lowest transitions. The index is at 633 nm, from ε∞ in a finite field, with that spectrum's dispersion.", "check_against_measurements": {"summary": "Against measurements on dense films and bulk glasses of oxides and oxynitrides, this method's mean error, and its root-mean-square error in a change, were: density 1% low and 5% (45 cases); Young's modulus 18% low and 21% (29 cases); index 1% high and 3% (34 cases); dielectric constant κ 3% low and 37% (76 cases); Tauc gap 13% low and 23% (31 cases, and 1 with no value). Over amorphous materials of all sorts, they were 1% high and 2% for 50 bond lengths, and 1% high and 13% for 53 coordination numbers. No formation energy or thermal conductivity was compared.", "properties": {"density": {"bar": "met", "least_change_taken_as_resolved": "12%"}, "Young's modulus": {"bar": "missed, with an error in a change of 21% (23% among films), against a bar of 11% and 64% for predicting no change", "least_change_taken_as_resolved": "26%"}, "refractive index": {"bar": "missed, with an error in a change of 4.1% among films, against a bar of 3.5% and 19% for predicting no change", "least_change_taken_as_resolved": "7%"}, "dielectric constant κ": {"bar": "missed, with an error in a change of 37% (45% among films), against a bar of 15% and 90% for predicting no change", "least_change_taken_as_resolved": "57%"}, "Tauc gap": {"bar": "missed, with an error in a change of 23%, against a bar of 9% and 39% for predicting no change", "least_change_taken_as_resolved": "26%"}, "mean bond length": {"bar": "missed, with an error in a change of 2.7% among films, against a bar of 2% and 22% for predicting no change", "least_change_taken_as_resolved": "4%"}, "mean coordination number": {"bar": "missed, with an error in a change of 13% (15% among films), against a bar of 10% and 69% for predicting no change", "least_change_taken_as_resolved": "17%"}}}, "atoms_in_the_cell": {"Al": 6, "Ge": 5, "O": 65, "Si": 23}, "density_g_per_cm3": 2.513, "youngs_modulus_gpa": 69.804, "mean_coordination": 4.118, "mean_bond_length_angstrom": 1.676, "formation_energy_ev_per_atom": -2.779, "static_dielectric_constant": 4.641, "refractive_index": 1.505, "tauc_gap_ev": 6.276, "bulk_modulus_gpa": 45.569, "shear_modulus_gpa": 28.041, "electronic_dielectric_constant": 2.238, "hse06_gap_between_levels_at_gamma_ev": 5.353, "failures": [], "structure_from_the_learned_potential": {"cubic_cell_side_angstrom": 11.417, "positions_angstrom": {"Al": [[2.998, 1.839, 3.707], [9.003, 1.206, 3.445], [5.812, 0.11, 10.043], [3.521, 1.758, 9.313], [7.257, 1.373, 0.58], [3.45, 9.021, 2.126]], "Ge": [[5.159, 6.331, 6.645], [6.638, 6.069, 9.37], [0.016, 0.318, 4.968], [6.437, 1.226, 3.191], [9.164, 5.806, 1.828]], "O": [[11.112, 2.754, 9.815], [10.315, 4.878, 0.88], [2.035, 9.163, 5.936], [9.772, 0.194, 4.622], [7.425, 2.647, 10.843], [6.023, 6.223, 10.997], [7.408, 9.295, 2.348], [10.279, 6.253, 3.104], [3.338, 3.398, 4.361], [6.816, 9.043, 4.945], [7.808, 4.879, 2.398], [3.881, 0.005, 9.515], [0.62, 1.102, 0.187], [0.551, 5.106, 8.87], [10.591, 7.437, 8.602], [8.358, 8.277, 7.129], [0.848, 10.556, 4.041], [8.898, 7.476, 4.781], [5.405, 1.891, 9.312], [4.643, 11.055, 6.918], [2.998, 8.151, 0.696], [5.393, 6.703, 8.336], [8.61, 7.282, 1.071], [10.044, 0.247, 10.158], [9.947, 8.838, 2.751], [0.081, 8.059, 4.704], [4.967, 8.708, 2.939], [3.847, 7.355, 6.183], [5.0, 3.825, 10.827], [6.687, 6.607, 5.869], [0.617, 1.999, 4.652], [8.183, 6.829, 9.315], [0.501, 4.199, 2.954], [5.01, 2.145, 5.9], [1.225, 6.201, 1.283], [2.917, 1.414, 7.47], [3.364, 5.739, 11.286], [8.947, 9.424, 9.323], [3.182, 1.673, 0.282], [5.209, 4.992, 1.739], [7.555, 0.036, 10.626], [3.075, 0.634, 4.947], [3.398, 9.084, 8.181], [7.596, 1.839, 4.309], [6.768, 4.349, 8.946], [5.843, 10.083, 9.047], [1.651, 1.937, 2.425], [9.187, 9.812, 0.458], [10.273, 2.141, 2.68], [4.392, 1.481, 2.619], [1.635, 7.192, 7.685], [5.536, 0.605, 0.385], [0.508, 0.207, 6.626], [0.722, 2.806, 7.482], [1.258, 3.679, 0.558], [1.294, 7.17, 10.288], [2.275, 8.561, 3.298], [3.441, 10.69, 1.518], [2.35, 3.06, 9.486], [5.864, 11.066, 3.639], [1.014, 0.654, 9.051], [5.88, 4.024, 4.087], [4.674, 4.69, 6.354], [7.935, 0.667, 2.054], [6.49, 2.636, 1.939]], "Si": [[7.668, 7.9, 5.708], [2.716, 8.181, 7.006], [6.358, 4.181, 2.547], [4.716, 3.61, 5.158], [0.636, 6.742, 8.874], [4.124, 0.644, 1.218], [1.232, 1.274, 7.556], [9.046, 7.988, 8.57], [4.408, 10.31, 8.361], [0.253, 2.645, 3.223], [4.854, 5.253, 0.175], [8.762, 8.814, 1.647], [1.357, 9.061, 4.46], [2.234, 6.881, 0.18], [6.243, 9.479, 3.468], [0.442, 4.82, 1.433], [6.226, 3.205, 9.959], [11.331, 1.179, 10.148], [10.195, 7.683, 3.867], [3.979, 0.921, 6.222], [1.69, 2.148, 0.752], [8.919, 10.542, 10.468], [0.87, 3.539, 8.956]]}}, "structure_relaxed_by_dft": {"cubic_cell_side_angstrom": 11.347, "positions_angstrom": {"Al": [[2.915, 1.788, 3.737], [8.932, 1.237, 3.463], [5.777, 0.078, 10.011], [3.507, 1.731, 9.319], [7.214, 1.388, 0.599], [3.43, 8.962, 2.072]], "Ge": [[5.131, 6.27, 6.601], [6.586, 6.044, 9.321], [0.039, 0.298, 4.933], [6.37, 1.232, 3.193], [9.085, 5.769, 1.822]], "O": [[11.04, 2.755, 9.719], [10.236, 4.828, 0.883], [2.066, 9.149, 5.869], [9.71, 0.234, 4.642], [7.409, 2.661, 10.794], [5.964, 6.196, 10.944], [7.426, 9.266, 2.388], [10.201, 6.174, 3.114], [3.262, 3.341, 4.409], [6.7, 8.968, 4.937], [7.706, 4.879, 2.388], [3.872, 11.318, 9.493], [0.591, 1.122, 0.194], [0.546, 5.085, 8.767], [10.514, 7.405, 8.486], [8.261, 8.237, 7.087], [0.835, 10.477, 3.958], [8.836, 7.484, 4.732], [5.39, 1.851, 9.272], [4.669, 10.933, 6.915], [2.992, 8.135, 0.619], [5.352, 6.7, 8.282], [8.564, 7.252, 1.058], [9.968, 0.27, 10.061], [9.972, 8.765, 2.713], [0.112, 7.984, 4.703], [4.961, 8.636, 2.836], [3.846, 7.312, 6.097], [4.965, 3.792, 10.757], [6.665, 6.51, 5.818], [0.726, 1.958, 4.606], [8.139, 6.786, 9.281], [0.555, 4.211, 2.948], [5.009, 2.087, 5.866], [1.178, 6.228, 1.237], [2.939, 1.364, 7.446], [3.299, 5.699, 11.165], [8.885, 9.374, 9.266], [3.166, 1.667, 0.232], [5.096, 4.971, 1.739], [7.505, 0.046, 10.585], [3.081, 0.55, 4.936], [3.361, 8.988, 8.146], [7.516, 1.845, 4.332], [6.713, 4.332, 8.867], [5.816, 9.943, 9.065], [1.648, 1.939, 2.385], [9.17, 9.782, 0.464], [10.203, 2.187, 2.726], [4.331, 1.496, 2.631], [1.614, 7.132, 7.553], [5.505, 0.596, 0.416], [0.532, 0.166, 6.59], [0.746, 2.769, 7.395], [1.261, 3.697, 0.539], [1.268, 7.171, 10.163], [2.275, 8.47, 3.247], [3.379, 10.647, 1.529], [2.347, 3.051, 9.418], [5.8, 10.995, 3.613], [1.035, 0.641, 9.014], [5.791, 4.007, 4.078], [4.625, 4.625, 6.379], [7.897, 0.692, 2.069], [6.422, 2.636, 1.928]], "Si": [[7.597, 7.84, 5.666], [2.712, 8.128, 6.924], [6.26, 4.174, 2.54], [4.66, 3.559, 5.166], [0.622, 6.716, 8.756], [4.085, 0.656, 1.229], [1.262, 1.239, 7.51], [8.973, 7.946, 8.511], [4.395, 10.187, 8.353], [0.283, 2.659, 3.214], [4.783, 5.222, 0.164], [8.754, 8.777, 1.646], [1.37, 8.996, 4.408], [2.199, 6.873, 0.122], [6.199, 9.413, 3.44], [0.441, 4.826, 1.425], [6.203, 3.182, 9.892], [11.257, 1.185, 10.075], [10.161, 7.621, 3.851], [3.993, 0.854, 6.202], [1.682, 2.165, 0.725], [8.866, 10.492, 10.405], [0.878, 3.526, 8.861]]}}, "run_times": ["melt and quench on the learned potential PET-MAD-S 1.6 (with VASP's single points, to correct its pressure), 6 runs (97 to 102 atoms): 6,346 to 8,531 s each on 4 vCPUs (AMD EPYC).", "r²SCAN+rVV10 relaxation in VASP, 6 runs (97 to 102 atoms): 377 to 26,385 s each on 16 vCPUs (AMD EPYC, Intel Xeon).", "r²SCAN response to a field in VASP, 4 runs (97 to 102 atoms): 741 to 1,053 s each on 16 vCPUs (AMD EPYC, Intel Xeon).", "r²SCAN+rVV10 force constants in VASP, 4 runs (97 to 102 atoms): 602 to 1,465 s each on 16 vCPUs (AMD EPYC, Intel Xeon).", "r²SCAN+rVV10 elastic constants in VASP, 5 runs (97 to 102 atoms): 1,114 to 2,651 s each on 16 vCPUs (AMD EPYC, Intel Xeon).", "HSE06 levels in VASP, 4 runs (97 to 102 atoms): 105 to 185 s each on 16 vCPUs (AMD EPYC, Intel Xeon).", "r²SCAN optical spectrum in VASP, 4 runs (97 to 102 atoms): 299 to 505 s each on 16 vCPUs (AMD EPYC, Intel Xeon).", "r²SCAN response to a field in VASP (again, by damped steps, as the Born charges had missed their sum rule) (99 atoms): 1,381 s on 16 vCPUs (AMD EPYC).", "r²SCAN+rVV10 elastic constants in VASP, with no result as it passed its time limit: 39,604 s on 16 vCPUs (AMD EPYC)."]}